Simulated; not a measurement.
{"formula": "Sr3SeO6", "space_group": "Cc", "property": "refractive index and optical absorption", "method": {"name": "r²SCAN by independent particles, moved to HSE06's gap, without excitons, local fields, phonons or spin–orbit coupling", "program": "dft", "known_error": "In our tests on 54 crystals with direct gaps over 1.2 eV, it missed the refractive index measured below the gap by 3% on average, while Abbe numbers were about a quarter too high, and absorption near the edge was often only half the measured."}, "notes": ["The remaining notes are on the crystal's structure and ground state.", "The gap in r²SCAN is typically 20 to 30% too narrow, by our tests."], "caution": "The crystal's structure or ground state is in some doubt; see the notes after the results.", "structure": {"cell": {"a": 9.879, "b": 17.402, "c": 9.89, "beta": 108.12}, "sites": [["Sr", "4a", 0, 0.0698, 0], ["Sr", "4a", 0.0479, 0.2434, 0.5323], ["Sr", "4a", 0.0541, 0.3933, 0.0281], ["Sr", "4a", 0.1051, 0.4314, 0.402], ["Sr", "4a", 0.1818, 0.0816, 0.3633], ["Sr", "4a", 0.1906, 0.2227, 0.9355], ["Sr", "4a", 0.2607, 0.0902, 0.7273], ["Sr", "4a", 0.2868, 0.4046, 0.7807], ["Sr", "4a", 0.2916, 0.2664, 0.2978], ["Se", "4a", 0.4002, 0.2534, 0.6451], ["Se", "4a", 0.4029, 0.416, 0.1432], ["Se", "4a", 0.4043, 0.0831, 0.1515], ["O", "4a", 0.0029, 0.1796, 0.2674], ["O", "4a", 0.0043, 0.2397, 0.0287], ["O", "4a", 0.0105, 0.3252, 0.2409], ["O", "4a", 0.0159, 0.087, 0.5285], ["O", "4a", 0.0265, 0.3445, 0.7601], ["O", "4a", 0.0289, 0.1447, 0.7691], ["O", "4a", 0.053, 0.4752, 0.6445], ["O", "4a", 0.2521, 0.1408, 0.1592], ["O", "4a", 0.2739, 0.0131, 0.0503], ["O", "4a", 0.2802, 0.2443, 0.7457], ["O", "4a", 0.2798, 0.4747, 0.012], ["O", "4a", 0.2824, 0.3312, 0.54], ["O", "4a", 0.2906, 0.1816, 0.5211], ["O", "4a", 0.2917, 0.4155, 0.2577], ["O", "4a", 0.3106, 0.3305, 0.0547], ["O", "4a", 0.4039, 0.0318, 0.3152], ["O", "4a", 0.404, 0.1324, 0.988], ["O", "4a", 0.4952, 0.4996, 0.2321]], "relaxed_in": "r²SCAN", "starting_structure": "a guess, made by putting other elements into another crystal's structure, and relaxing or resizing it with learned potentials"}, "values": {"refractive_index_at_long_wavelengths": 1.86, "electronic_permittivity": 3.47, "refractive_index_at_589_nm": 1.89, "refractive_index_at_589_nm_by_polarisation": {"at 33° from c": 1.88, "along b": 1.89, "at 51° from a": 1.89}, "birefringence_at_long_wavelengths": 0.011, "birefringence_at_589_nm": 0.011, "abbe_number": 47, "onset_of_direct_absorption_at_1_per_μm_eV": 5.11, "onset_above_band_gap_eV": 0.67, "onset_of_direct_absorption_at_10_per_μm_eV": 5.62, "direct_absorption_at_589_nm_per_μm": 0, "efficiency_of_an_ideal_solar_cell_0.5_μm_thick_by_direct_absorption_percent": 0.0}, "ground_state": {"method": "r²SCAN", "program": "dft", "energy_above_hull_meV_per_atom": 0, "magnetic_order": "none"}, "notes_on_the_results": {"notes": ["Every transition is moved up by 1.20 eV, which makes the least direct gap 4.44 eV, as in HSE06. That is also its band gap.", "The transition across r²SCAN's least direct gap, at Γ, is forbidden or nearly so: its Kane energy 2|p|²/m is under 0.01 eV. The first transition at that point whose mean Kane energy is 1 eV or more lies 0.87 eV higher.", "Direct absorption that is under 1 per μm, but can still matter in a thick piece, begins at the least direct gap of 4.44 eV.", "Some polarisation reaches 1 per μm at 5.07 eV, and at 5.18 eV all of them do, a spread of 0.10 eV. The first polarisation lies at 35° from c and the last along b, 90° apart.", "Up to 11 eV, the mean ε₂, smoothed by 0.1 eV, has peaks of 1.7 at 6.2 eV and 7.2 at 10.8 eV.", "The onsets share the error of HSE06's gap. In our tests on crystals other than halides to which it gave 4 to 6 eV, HSE06 missed 14 measured band gaps by 0.4 eV on average, nearly always too narrow, and 28 edges of absorption by as much, either way.", "The remaining notes are on the crystal's structure and ground state.", "Learned potentials relaxed some other structures of this formula and put them higher, and DFT didn't calculate them, so one may still be lower."]}, "run_times": {"this_property": ["HSE06 single point with band energies (60 atoms, 8 k-points, bands at 3 k-points): 2.4 min on 32 vCPUs (Intel Xeon).", "r²SCAN single point with independent-particle optics (60 atoms, 3×3×3 k-mesh, 510 bands, k·p interpolation between the k-points): 95 s on 16 vCPUs (AMD EPYC).", "r²SCAN single point with independent-particle optics (60 atoms, 3×3×3 k-mesh, 1 k-point for the optics, 182 empty bands): 1.8 min on 16 vCPUs (Intel Xeon).", "Together these used 2.2 vCPU-hours."]}}